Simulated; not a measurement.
{"material": "amorphous SiO₂/largely crystalline HfO₂ with an oxide layer of 50% Dy and 50% Ra, at 3.6×10¹⁴ cations/cm²", "family": "thinner and thicker dipole layers between amorphous silica and largely crystalline hafnia", "design": {"dopant": "Ra", "codopant": "Dy", "share": 50, "cations": 4}, "added_cations_1e14_per_cm2": {"Dy": 1.81, "Ra": 1.81}, "method": "Learned potentials made this structure. NEP89 quenched the two films, and PET-MAD relaxed them, and then, with every mass set to 25 u, melted the middle of the stack at 5000 K, held it at 3200 K for 4.5 ps, cooled it to 1400 K in 9 ps and then to 100 K, and relaxed it. r²SCAN in our DFT code at 500 eV (PAW, Γ point, dipole correction) then relaxed it for up to 12 steps, towards 0.12 eV/Å. Atoms tagged 0 stayed where the potentials put them, and those tagged 2 moved as one body. The undoped stacks' and crystalline oxides' values were calculated beforehand in our DFT code, with the same PAW files. A threshold shift is the vacuum step of a blank, which is the same stack with a layer of HfO₂, less this stack's. The learned potential is poor for open 4f shells, so it melted Y in place of Dy, and only the DFT relaxation tells the two apart. There Dy is trivalent, with its 4f electrons held in the core, so their levels are left out of the gap. The blank's layer has as many cations as this one. What HSE06 adds to the blank is taken from a blank with eight. No cell was tested for whether bonds still join the silica to the hafnia.", "check_against_measurements": "At this dose the method failed its check. With La, Al and Y, mean shifts from the blank were 0.165 V off, where predicting no shift gives 0.166, though the three came out in the measured order. From the stack with no layer, which wasn't the check's zero, they were 0.05 V off. The measured values were interpolated or scaled from other doses, and the other elements and quantities are unchecked at this one. Measured with Dy alone, in other stacks: about −0.25 V from a 1 nm cap, of which an unknown share reached the interface (Van Elshocht et al., Journal of Vacuum Science and Technology B 27, 209, 2009). No measured shift was compared for Ra.", "limits": "There is no silicon channel, gate metal or fixed charge, and the layer was put at the interface by hand. The potentials have no explicit long-range electrostatics. PET-MAD's energies favour large dipoles more than r²SCAN's do, so it probably exaggerates differences between layers. The slab's free faces can set its gap. The melt's height is fixed by an assumed volume for each oxide, which the added thickness mostly repeats.", "note": "This is one small glass. Its step scatters from glass to glass by 0.6 to 1.2 V, depending on the layer, so only the mean of many is a prediction. A state's shares are as our DFT code divides it among the atoms, and another division would give other shares.", "caution": "Some of these results are doubtful; see the notes after them.", "zero_of_the_shifts": "The blank only adds HfO₂ to HfO₂, which should shift nothing, yet its vacuum step lies 0.21 ± 0.05 V from that of the stack with no layer, for an unknown cause. So the zero of these shifts is unsure by about that much, and those from the blank were mostly more negative than the measured ones.", "threshold_shift_of_all_cells_V": {"mean": -0.518, "standard_error": 0.079, "cells": 128, "mean_from_the_stack_with_no_layer": -0.305}, "r2SCAN": {"vacuum_step_hafnia_less_silica_eV": -1.968, "slab_gap_eV": 3.687, "highest_filled_state_shares": {"O": 0.95, "Si": 0.02, "Hf": 0.0, "Ra": 0.0, "Dy": 0.02}, "lowest_empty_state_shares": {"O": 0.44, "Si": 0.01, "Hf": 0.53, "Ra": 0.02, "Dy": 0.0}, "threshold_shift_V": 0.779, "largest_force_left_eV_per_angstrom": 0.116, "dopants": {"Dy": {"effective_coordination_number": 3.59, "oxygen_bond_angstrom": 2.172, "share_of_its_oxygens_on_Si": 0.88, "share_of_its_oxygens_on_Hf": 0.25}, "Ra": {"effective_coordination_number": 8.11, "oxygen_bond_angstrom": 2.945, "share_of_its_oxygens_on_Si": 0.31, "share_of_its_oxygens_on_Hf": 0.75}}, "Si_O_Si_bridges": 41, "oxygens_on_one_Si": 14, "O_O_bonds": 0}, "structure_from_the_learned_potentials": {"cell_angstrom": [10.5, 10.5, 28.0], "elements": "O O Si O O O O O O O Si O O O Si Si O O Si Si O O Si Si O O Si O Si Si O Si Si Si Si Si O Si Si O Si O Si O O O O O Si O O O O O O Si O O O O O O O Si O O Si O O O O O O Hf Hf Hf O O O Hf O O O O O Hf O O O Hf Hf Hf O O O Hf O O O O O Hf O O O O O O O Hf O O O O Hf O Hf O O Hf Hf O O O Hf O O O O O Hf O Hf Hf Hf Hf O Hf O O O Hf O Hf O Ra O O Ra Dy O Dy O", "tags": "101000101101001011110110100000111000111111111010111100001000001000010111221122212111221111121222212112122121221211111212211122222221111211122221111111111", "positions_angstrom": [[8.508, 8.792, 9.984], [10.096, 2.97, 6.044], [1.222, 10.058, 11.406], [10.276, 7.886, 8.167], [8.275, 9.634, 7.523], [0.673, 5.413, 7.285], [8.16, 4.874, 10.396], [6.567, 9.819, 5.378], [1.181, 6.284, 9.756], [0.819, 1.019, 11.969], [7.968, 6.648, 6.392], [6.452, 6.409, 13.518], [10.433, 0.871, 7.588], [6.603, 4.826, 8.385], [6.49, 7.968, 12.993], [10.237, 1.318, 6.033], [6.201, 4.619, 15.656], [8.627, 2.26, 10.364], [8.045, 1.623, 11.724], [2.114, 5.432, 10.8], [8.426, 7.992, 5.537], [3.835, 2.065, 11.056], [5.25, 2.659, 11.615], [3.906, 7.888, 7.943], [3.414, 6.394, 11.12], [9.047, 0.356, 5.409], [1.273, 0.52, 8.419], [5.052, 3.951, 6.563], [8.095, 9.594, 5.911], [8.754, 8.41, 8.475], [5.707, 3.931, 10.744], [4.654, 7.315, 10.693], [3.148, 2.642, 9.685], [2.573, 0.771, 5.879], [4.541, 2.48, 7.014], [5.128, 10.182, 6.044], [2.571, 9.56, 12.118], [1.579, 1.355, 15.521], [8.914, 9.084, 11.503], [8.009, 8.105, 12.416], [6.611, 5.033, 9.984], [5.164, 8.176, 11.995], [6.655, 6.147, 15.116], [2.723, 4.162, 9.998], [1.74, 5.058, 12.413], [2.347, 10.496, 7.315], [6.427, 1.553, 11.636], [4.578, 6.407, 7.794], [9.267, 3.732, 10.012], [0.054, 3.989, 10.899], [5.997, 6.477, 10.347], [8.428, 0.061, 11.924], [7.896, 7.128, 7.962], [5.435, 1.147, 6.726], [3.135, 2.264, 6.218], [9.962, 4.317, 7.006], [8.71, 2.335, 13.022], [4.354, 2.448, 8.62], [2.32, 7.533, 7.704], [6.473, 6.124, 6.035], [8.878, 5.3, 6.282], [1.109, 0.936, 5.198], [4.224, 8.312, 9.481], [0.96, 6.769, 8.179], [9.624, 3.639, 8.453], [4.681, 8.892, 6.929], [5.628, 5.337, 7.186], [1.852, 1.895, 9.098], [3.78, 10.468, 5.12], [1.785, 1.856, 17.127], [1.588, 4.103, 18.299], [1.152, 10.046, 9.722], [5.781, 5.745, 20.87], [7.036, 2.243, 22.451], [2.265, 5.644, 14.293], [0.302, 3.788, 16.772], [8.504, 5.747, 21.056], [5.782, 2.244, 20.869], [5.744, 0.494, 22.826], [4.84, 7.716, 17.462], [5.742, 7.5, 22.825], [7.124, 0.803, 18.105], [9.396, 2.445, 17.06], [1.064, 7.027, 17.865], [0.489, 3.996, 22.818], [9.62, 7.495, 21.344], [2.929, 7.412, 14.377], [3.73, 7.515, 19.239], [4.47, 2.608, 17.211], [8.385, 2.239, 18.736], [5.262, 0.402, 17.386], [7.038, 9.242, 22.451], [9.382, 0.412, 19.229], [3.256, 2.246, 21.065], [5.784, 9.24, 20.868], [9.619, 3.995, 21.343], [0.49, 0.495, 22.818], [0.587, 5.557, 15.47], [8.506, 9.244, 21.057], [0.744, 0.014, 15.532], [8.809, 7.442, 19.217], [4.368, 7.498, 21.356], [10.49, 8.985, 11.794], [8.185, 7.493, 22.874], [2.931, 3.995, 22.878], [9.343, 3.954, 19.364], [5.743, 3.998, 22.826], [4.046, 4.144, 19.246], [8.183, 3.995, 22.87], [1.781, 9.244, 22.451], [0.785, 2.736, 14.988], [0.489, 7.495, 22.818], [6.13, 9.162, 14.007], [3.73, 5.86, 17.32], [8.046, 5.526, 18.954], [5.57, 7.139, 15.766], [3.019, 2.513, 18.667], [0.532, 5.739, 20.862], [9.248, 8.878, 17.076], [1.782, 5.743, 22.45], [7.038, 5.745, 22.451], [6.33, 6.23, 18.151], [5.771, 1.118, 15.585], [3.048, 1.241, 14.778], [9.619, 0.496, 21.345], [3.254, 9.248, 21.065], [2.93, 0.496, 22.88], [3.254, 5.747, 21.064], [0.529, 2.243, 20.863], [8.185, 0.494, 22.873], [4.37, 0.496, 21.357], [3.935, 0.73, 19.013], [9.866, 6.952, 16.533], [4.535, 2.641, 14.956], [8.136, 9.326, 18.684], [4.37, 3.998, 21.354], [9.35, 5.281, 17.38], [5.347, 4.554, 17.53], [6.952, 3.742, 18.493], [0.531, 9.24, 20.863], [8.502, 2.244, 21.057], [1.783, 2.245, 22.45], [2.928, 7.495, 22.879], [2.444, 5.952, 18.854], [6.277, 9.056, 17.96], [8.394, 0.222, 14.906], [3.31, 4.218, 15.116], [5.022, 3.053, 13.152], [1.424, 9.657, 18.207], [0.342, 2.887, 12.665], [8.18, 6.65, 15.482], [3.804, 9.27, 13.832], [3.989, 9.425, 16.74]]}, "structure_after_r2SCAN": {"cell_angstrom": [10.5, 10.5, 28.0], "elements": "O O Si O O O O O O O Si O O O Si Si O O Si Si O O Si Si O O Si O Si Si O Si Si Si Si Si O Si Si O Si O Si O O O O O Si O O O O O O Si O O O O O O O Si O O Si O O O O O O Hf Hf Hf O O O Hf O O O O O Hf O O O Hf Hf Hf O O O Hf O O O O O Hf O O O O O O O Hf O O O O Hf O Hf O O Hf Hf O O O Hf O O O O O Hf O Hf Hf Hf Hf O Hf O O O Hf O Hf O Ra O O Ra Dy O Dy O", "tags": "101000101101001011110110100000111000111111111010111100001000001000010111221122212111221111121222212112122121221211111212211122222221111211122221111111111", "positions_angstrom": [[8.475, 8.78, 9.986], [10.096, 2.97, 6.044], [1.166, 10.061, 11.383], [10.276, 7.886, 8.167], [8.275, 9.634, 7.523], [0.673, 5.413, 7.285], [8.143, 4.916, 10.39], [6.567, 9.819, 5.378], [1.172, 6.296, 9.753], [0.761, 1.03, 11.895], [7.968, 6.648, 6.392], [6.275, 6.496, 13.469], [10.433, 0.871, 7.588], [6.603, 4.826, 8.385], [6.403, 8.067, 12.982], [10.237, 1.318, 6.033], [5.919, 4.707, 15.606], [8.483, 2.292, 10.281], [8.001, 1.674, 11.684], [2.129, 5.473, 10.783], [8.426, 7.992, 5.537], [3.817, 2.088, 11.046], [5.199, 2.734, 11.622], [3.906, 7.888, 7.943], [3.432, 6.416, 11.097], [9.047, 0.356, 5.409], [1.273, 0.52, 8.419], [5.052, 3.951, 6.563], [8.095, 9.594, 5.911], [8.754, 8.41, 8.475], [5.679, 3.981, 10.732], [4.654, 7.364, 10.679], [3.137, 2.654, 9.672], [2.573, 0.771, 5.879], [4.541, 2.48, 7.014], [5.128, 10.182, 6.044], [2.514, 9.593, 12.114], [1.318, 1.57, 15.503], [8.854, 9.122, 11.504], [7.941, 8.176, 12.452], [6.597, 5.075, 9.977], [5.118, 8.278, 11.952], [6.374, 6.237, 15.069], [2.702, 4.174, 10.002], [1.674, 5.151, 12.371], [2.347, 10.496, 7.315], [6.377, 1.637, 11.742], [4.578, 6.407, 7.794], [9.208, 3.738, 9.993], [-0.017, 3.96, 10.895], [6.0, 6.528, 10.339], [8.368, 0.11, 11.878], [7.896, 7.128, 7.962], [5.435, 1.147, 6.726], [3.135, 2.264, 6.218], [9.962, 4.317, 7.006], [8.72, 2.416, 12.93], [4.354, 2.448, 8.62], [2.32, 7.533, 7.704], [6.473, 6.124, 6.035], [8.878, 5.3, 6.282], [1.109, 0.936, 5.198], [4.215, 8.344, 9.465], [0.96, 6.769, 8.179], [9.624, 3.639, 8.453], [4.681, 8.892, 6.929], [5.628, 5.337, 7.186], [1.848, 1.896, 9.094], [3.78, 10.468, 5.12], [1.487, 2.035, 17.112], [1.293, 4.304, 18.24], [1.129, 10.031, 9.704], [5.431, 5.965, 20.802], [6.685, 2.463, 22.384], [2.009, 5.816, 14.254], [-0.006, 3.996, 16.718], [8.154, 5.967, 20.989], [5.431, 2.463, 20.802], [5.393, 0.714, 22.758], [4.54, 7.893, 17.369], [5.392, 7.72, 22.758], [6.818, 0.99, 18.05], [9.055, 2.686, 16.991], [0.753, 7.21, 17.805], [0.139, 4.215, 22.75], [9.27, 7.715, 21.277], [2.703, 7.564, 14.367], [3.409, 7.735, 19.152], [4.173, 2.804, 17.165], [8.059, 2.445, 18.66], [4.96, 0.572, 17.325], [6.688, 9.462, 22.384], [9.07, 0.634, 19.163], [2.906, 2.466, 20.998], [5.434, 9.46, 20.8], [9.268, 4.215, 21.276], [0.139, 0.714, 22.751], [0.305, 5.754, 15.415], [8.155, 9.464, 20.99], [0.484, 0.235, 15.466], [8.486, 7.657, 19.164], [4.018, 7.718, 21.288], [10.432, 8.997, 11.791], [7.835, 7.713, 22.807], [2.58, 4.215, 22.81], [9.017, 4.159, 19.304], [5.392, 4.217, 22.759], [3.739, 4.358, 19.188], [7.833, 4.215, 22.802], [1.43, 9.464, 22.383], [0.528, 2.955, 14.978], [0.138, 7.715, 22.751], [6.024, 9.231, 14.02], [3.406, 6.055, 17.26], [7.74, 5.741, 18.877], [5.241, 7.199, 15.692], [2.729, 2.712, 18.592], [0.182, 5.959, 20.794], [8.949, 9.075, 16.992], [1.432, 5.963, 22.382], [6.687, 5.965, 22.383], [6.015, 6.432, 18.09], [5.475, 1.268, 15.54], [2.778, 1.521, 14.753], [9.269, 0.716, 21.278], [2.903, 9.468, 20.998], [2.579, 0.716, 22.813], [2.904, 5.967, 20.996], [0.178, 2.463, 20.796], [7.835, 0.714, 22.805], [4.02, 0.716, 21.289], [3.622, 0.916, 18.96], [9.588, 7.14, 16.447], [4.325, 2.855, 14.917], [7.852, 9.54, 18.572], [4.02, 4.217, 21.286], [9.078, 5.503, 17.35], [5.028, 4.756, 17.479], [6.632, 3.956, 18.447], [0.18, 9.46, 20.796], [8.152, 2.464, 20.989], [1.432, 2.464, 22.382], [2.578, 7.715, 22.811], [2.128, 6.158, 18.782], [5.979, 9.238, 17.867], [8.145, 0.49, 14.88], [3.084, 4.428, 15.064], [4.872, 3.196, 13.123], [1.17, 9.847, 18.153], [0.354, 2.896, 12.632], [7.867, 6.763, 15.492], [3.704, 9.369, 13.859], [3.721, 9.594, 16.598]]}, "notes_on_the_results": {"known_limit": "Where our DFT code holds a lanthanide's 4f shell in the core, it uses pslibrary's PAW files with an added f projector. That projector was set by agreement with VASP, so a repeat in VASP isn't wholly independent. "}, "run_times": ["melt and quench of 2 cells with the learned potential PET-MAD, 64 runs (153 atoms): 2,595 to 5,361 s each on 4 vCPUs (AMD EPYC, Intel Xeon).", "r²SCAN relaxation in our DFT code, 128 runs (153 atoms): 208 to 2,687 s each on 16 vCPUs (AMD EPYC, Intel Xeon).", "HSE06 single point in our DFT code, 4 runs (153 atoms): 413 to 945 s each on 16 vCPUs (AMD EPYC, Intel Xeon)."]}